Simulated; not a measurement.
{"formula": "MnAu6Zn2", "space_group": "C2/c", "property": "Bader charges", "method": {"name": "r²SCAN, with Bader's analysis of the density", "program": "our DFT code", "known_error": "In our tests on over 100 crystals, our DFT code's and VASP's mean charges of an element differed by 0.01 e in the median, and by about 0.3 e at most, in perchlorates, where our DFT code's match a calculation with all the electrons."}, "notes": ["Sites are numbered by element in the order of the structure's list, and are given only where an element's atoms differ by 0.05 e or more.", "A Bader charge is not an oxidation state: in a salt it's usually smaller, and in an alloy it also counts how the atoms share the space.", "Our own script averages the atoms' charges, and gives any maximum of the density on a bond between two like atoms of a non-metal or metalloid to those atoms.", "Electrons between the atoms, as in an electride, count as an atom's unless the density has a maximum there.", "The values leave out spin–orbit coupling.", "The remaining notes are on the crystal's structure and ground state.", "r²SCAN can give a metal moments that are too large, or that the real one lacks, and can choose the wrong order."], "values": {"mean_charges_e": {"Mn": 1.06, "Au": -0.4, "Zn": 0.66}, "charges_of_unlike_sites_e": {"Au1": -0.38, "Au2": -0.43, "Au3": -0.38}, "mean_basin_volumes_Å3": {"Mn": 11.2, "Au": 19.4, "Zn": 11.5}}, "structure": {"cell": {"a": 12.449, "b": 9.467, "c": 5.116, "beta": 94.26}, "sites": [["Mn", "4e", 0, 0.116, 0.25], ["Au", "8f", 0.0524, 0.3693, 0.5083], ["Au", "8f", 0.1159, 0.1309, 0.8065], ["Au", "8f", 0.223, 0.1339, 0.3248], ["Zn", "8f", 0.1652, 0.3836, 0.091]], "relaxed_in": "r²SCAN", "starting_structure": "a calculated one from the Alexandria database"}, "ground_state": {"method": "r²SCAN", "program": "our DFT code", "energy_above_hull_meV_per_atom": 36, "magnetic_order": "antiferromagnetic"}, "run_times": {"this_property": ["Our DFT code, r²SCAN single point with Bader charges (36 atoms, 144 k-points, spin-polarised): 3.5 min on 16 vCPUs (Intel Xeon)."]}}